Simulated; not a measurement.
{"formula": "CaNiSi", "space_group": "P2_1/c", "property": "plasma frequency and Fermi velocity", "method": {"name": "r²SCAN", "program": "The DFT code and BoltzTraP2 26.3.1", "known_error": "In our tests on 28 metals, its plasma frequencies missed the measured ones by 13% in the median and were mostly too high, most of all in the magnets Fe and FeSn, at 1.7 and 2.6 times the measured."}, "notes": ["BoltzTraP2 interpolated the bands from 1947 irreducible k-points. The sums over the Fermi surface are at 300 K, without spin–orbit coupling. The plasma frequency is Drude's, unscreened. All electrons are taken to have one mean free path λ, which isn't calculated. Correlations that make electrons heavier are left out."], "structure": {"cell": {"a": 5.905, "b": 5.929, "c": 7.291, "beta": 119.36}, "sites": [["Ca", "4e", 0.1978, 0.1392, 0.3903], ["Ni", "4e", 0.3862, 0.599, 0.3209], ["Si", "4e", 0.2762, 0.6421, 0.5723]], "relaxed_in": "r²SCAN", "starting_structure": "a calculated one, made by putting other elements into a structure from the Materials Project or the Crystallography Open Database and relaxing it with the learned potential PET-OMat"}, "values": {"plasma_frequency_eV": 2.58, "rms_fermi_velocity_1e5_m_per_s": 4.06, "resistivity_times_mean_free_path_1e-16_ohm_m2": 31.7, "lowest_plasma_frequency_eV": 2.01, "highest_plasma_frequency_eV": 2.83, "resistivity_times_mean_free_path_along_best_axis_1e-16_ohm_m2": 25.4, "resistivity_times_mean_free_path_along_worst_axis_1e-16_ohm_m2": 51.4}, "ground_state": {"method": "r²SCAN", "program": "dft", "energy_above_hull_meV_per_atom": 0, "magnetic_order": "none"}, "notes_on_the_results": {"notes": ["The plasma frequency is 2.83 eV at 10° from [10−1], 2.81 along b and 2.01 at 4° from [101], with a root mean square of 2.58. On their own k-mesh, these sums have 0.29 states per eV and atom at the Fermi level.", "The resistivity times λ is 25.4 × 10⁻¹⁶ Ω m² along b, 28.0 at 12° from [10−1] and 51.4 at 2° from [101], with a harmonic mean of 31.7."]}, "run_times": {"this_property": ["r²SCAN single point with band energies, 8 runs (12 atoms, 210 k-points): from 12 s (bands at 102 k-points) to 30 s (bands at 974 k-points) on 16 vCPUs (AMD EPYC), summing to 2.7 min.", "BoltzTraP2, band interpolation and Boltzmann transport, 4 runs (12 atoms, 5 bands): from 4 s (102 irreducible k-points) to 17 s (1,947 irreducible k-points) on 4 vCPUs (Intel Xeon), summing to 30 s.", "Together these used 45 vCPU-minutes."]}}